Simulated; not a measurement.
{"formula": "Y3Ga7Al2", "space_group": "Cmmm", "property": "electric field gradients and quadrupole couplings", "method": {"name": "r²SCAN", "program": "dft", "known_error": "In our tests on 74 crystals, 83 quadrupole couplings of various elements lay typically 10% from the measured ones, and within 25% four times in five, though small ones can be far off."}, "notes": ["The gradients are for atoms at rest. Vzz is the tensor's principal value of largest size. A coupling is the size of eQVzz/h, for the isotope's tabulated quadrupole moment Q (Stone, IAEA, INDC(NDS)-0833, 2021). A site's number counts its element's sites in the structure's order."], "caution": "Some of these results are doubtful; see the notes after them.", "structure": {"cell": {"a": 4.174, "b": 26.946, "c": 4.186}, "sites": [["Y", "2a", 0, 0, 0], ["Y", "4j", 0, 0.3162, 0.5], ["Ga", "2c", 0.5, 0, 0.5], ["Ga", "4i", 0, 0.2277, 0], ["Ga", "4i", 0, 0.4175, 0], ["Ga", "4j", 0, 0.0822, 0.5], ["Al", "4i", 0, 0.1369, 0]], "relaxed_in": "r²SCAN", "starting_structure": "a calculated one from the Alexandria database"}, "values": {"sites": {"Y1": {"Vzz_1e21_V_per_m2": 1.07, "asymmetry": 0.01}, "Y2": {"Vzz_1e21_V_per_m2": -1.4, "asymmetry": 0.66}, "Ga1": {"Vzz_1e21_V_per_m2": 7.58, "asymmetry": 0.04, "isotope": "69Ga", "quadrupole_coupling_size_MHz": 31.4, "highest_NQR_line_MHz": 15.7}, "Ga2": {"Vzz_1e21_V_per_m2": 1.07, "asymmetry": 0.04, "isotope": "69Ga", "quadrupole_coupling_size_MHz": 4.42, "highest_NQR_line_MHz": 2.21}, "Ga3": {"Vzz_1e21_V_per_m2": 6.61, "asymmetry": 0.59, "isotope": "69Ga", "quadrupole_coupling_size_MHz": 27.3, "highest_NQR_line_MHz": 14.4}, "Ga4": {"Vzz_1e21_V_per_m2": 6.45, "asymmetry": 0.8, "isotope": "69Ga", "quadrupole_coupling_size_MHz": 26.7, "highest_NQR_line_MHz": 14.7}, "Al": {"Vzz_1e21_V_per_m2": -0.18, "asymmetry": 0.15, "Vzz_axis": "along b (towards a neighbouring Ga)", "isotope": "27Al", "quadrupole_coupling_size_MHz": 0.629, "highest_NQR_line_MHz": 0.188}}}, "ground_state": {"method": "r²SCAN", "program": "dft", "energy_above_hull_meV_per_atom": 61, "magnetic_order": "none"}, "notes_on_the_results": {"notes": ["At Al, a coarser mesh of k-points changes the gradient by 13%.", "By Löwdin's projections, Al's p orbital along the axis of Vzz holds 0.72 electrons, and the two across it 0.74 each on average. These counts move charge from anions to cations, so they compare only between sites with like neighbours, and to about 0.03 electron. In our tests an imbalance of under 0.2 electron followed the gradient poorly.", "At Y1, Y2, Ga1, Ga2, Ga3 and Ga4, a coarser mesh of k-points may change the gradient by up to a quarter, or by 0.04 × 10²¹ V/m² where it is small."]}, "run_times": {"this_property": ["r²SCAN single point with electric field gradients, 2 runs (12 atoms): 10 s (480 k-points) and 17 s (810 k-points) on 16 vCPUs (AMD EPYC).", "r²SCAN single point (12 atoms, 384 k-points): 38 s on 16 vCPUs (AMD EPYC).", "Together these used 17 vCPU-minutes."]}}